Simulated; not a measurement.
{"formula": "CaAu4Al4", "space_group": "P4_2/nmc", "property": "plasma frequency and Fermi velocity", "method": {"name": "r²SCAN", "program": "The DFT code and BoltzTraP2 26.3.1", "known_error": "In our tests on 28 metals, its plasma frequencies missed the measured ones by 13% in the median and were mostly too high, most of all in the magnets Fe and FeSn, at 1.7 and 2.6 times the measured."}, "notes": ["BoltzTraP2 interpolated the bands from 1024 irreducible k-points. The sums over the Fermi surface are at 300 K, without spin–orbit coupling. The plasma frequency is Drude's, unscreened. All electrons are taken to have one mean free path λ, which isn't calculated. Correlations that make electrons heavier are left out."], "structure": {"origin_choice": 2, "cell": {"a": 6.324, "c": 8.654}, "sites": [["Ca", "2a", 0.75, 0.25, 0.75], ["Au", "8g", 0.25, 0.0297, 0.5559], ["Al", "8g", 0.25, 0.0167, 0.8539]], "relaxed_in": "r²SCAN", "starting_structure": "a calculated one from the Alexandria database"}, "values": {"plasma_frequency_eV": 4.7, "rms_fermi_velocity_1e5_m_per_s": 7.12, "resistivity_times_mean_free_path_1e-16_ohm_m2": 16.7, "lowest_plasma_frequency_eV": 3.37, "highest_plasma_frequency_eV": 5.24, "resistivity_times_mean_free_path_along_best_axis_1e-16_ohm_m2": 13.6, "resistivity_times_mean_free_path_along_worst_axis_1e-16_ohm_m2": 31.3}, "ground_state": {"method": "r²SCAN", "program": "dft", "energy_above_hull_meV_per_atom": 73, "magnetic_order": "none"}, "notes_on_the_results": {"notes": ["The plasma frequency is 5.24 eV in the ab plane and 3.37 along c, with a root mean square of 4.70. On their own k-mesh, these sums have 0.32 states per eV and atom at the Fermi level.", "The resistivity times λ is 13.6 × 10⁻¹⁶ Ω m² in the ab plane and 31.3 along c, with a harmonic mean of 16.7."]}, "run_times": {"this_property": ["r²SCAN single point with band energies, 10 runs (18 atoms, 150 k-points): from 9 s (bands at 32 k-points) to 32 s (bands at 512 k-points) on 16 vCPUs (AMD EPYC), summing to 3.6 min.", "BoltzTraP2, band interpolation and Boltzmann transport, 5 runs (18 atoms, 8 bands): from 5 s (32 irreducible k-points) to 12 s (1,024 irreducible k-points) on 4 vCPUs (Intel Xeon), summing to 34 s.", "Together these used 60 vCPU-minutes."]}}